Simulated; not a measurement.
{"what": "The passage of one Ar atom from the gas through monolayer h-BN with no defect.", "series": ["Gases through monolayer h-BN with no defect (the gas changes)", "Ar through openings in monolayer h-BN (the opening changes)", "Ar through sheets with no defect (the sheet changes)"], "method": "Plane-wave PAW DFT in VASP 6.6.1, with Gaussian smearing of 0.01 eV, and a correction of the energy for the cell's dipole. Structures, and every value that names no other method, are from r²SCAN+rVV10 on Γ alone, at its own lattice constant. Structures, paths and vibrations are on quicker settings (450 eV, coarser grids and softer datasets), and the values under energies are single points at 500 eV. At each minimum and top the next lower total moment was tried too. So was the next higher, if the free guest and the empty sheet have that much, if moments were opposed, or if the gap for turning a spin was under 1.2 eV. Where a low-lying state had two or more unpaired electrons on separate atoms, one start with those opposed was tried as well. The values of HSE06+D3(BJ), rev-vdW-DF2, RPBE+D3(0) are single points at those structures, from r²SCAN+rVV10's lowest spin state and any of another total within 0.4 eV, and not their own minima or saddles. D3 is added by the library dftd3, with no three-body term. The periodic cell is neutral, with one guest, and the sheet free-standing, with no substrate or field. Spin is collinear, with no spin–orbit coupling. Energies are static, with no zero-point or thermal terms, except where they say so.", "search": "The learned potential PET-MAD-S 1.6 proposed the structures. It relaxed the gas from 36 random places and turns within the sheet, each at a fixed height and within 1.9 Å of the cell's middle, and from ten above it. From 4 of the lowest of those in which the gas and the sheet stayed whole, it pulled the gas out to both sides, which gave 4 whole ways through. r²SCAN+rVV10 followed the lowest from end to end, by our own optimiser: each image was relaxed across the path, with a spring to its proposed place, and the saddles of any highest humps were then converged with no spring. A saddle's order was tested only in the gas's own vibrations. Minima were relaxed in r²SCAN+rVV10 with every atom free and the cell fixed. No way was tried on which the gas comes out in pieces or changes atoms with the sheet, and reactions weren't searched for, so a lower route or minimum may exist.", "lab_check": "This kind missed four of its five marks against measurements, in r²SCAN+rVV10, one of them only for want of two rates. The barriers out of bilayer silica's cage for Ar, Kr and Xe are 1% under, 11% over and 22% over those that we infer from release temperatures on Ru (Zhong et al., Adv. Funct. Mater. 29, 1806583), so their rise from Ar to Xe is 57% too steep. Ten wells on graphene are 19% deeper in all than values scaled from graphite's, and neon's twice as deep. Three wells' heights are within 4%. Of twelve measured limits on rates through perfect sheets, ten are met, and for two we have no rate. We found no measured barrier for a known vacancy, boundary or hole, so those are unchecked.", "known_errors": "The search can miss a lower path or minimum. Eight random cases were searched again, harder and from another seed: seven gave the same within 2 meV, and one a top 16% higher. In cells 1.8 times as large, three cases on graphene and h-BN had tops and wells within 7%. The other functionals are at the main one's lattice constant, so part of their spread is strain. In graphene and h-BN, RPBE gains about 0.8 eV for each Å by which the sheet's bonds lengthen in all, which can be most of a low barrier, and rev-vdW-DF2 a third of that. On the chalcogenides that turns the relaxations' noise into up to 0.01 eV, or all of helium's well. ", "definitions": "Energies count from the free, relaxed gas and the empty sheet, unless they say otherwise. The path runs from above the sheet to below it. A height is that of the gas's centre of mass over the sheet's middle plane, as that lies about the opening. A well is a minimum in which the gas is whole, and none of its atoms lies within 1.2 times their covalent radii's sum of one of the sheet's. A minimum that fails that test counts as bonded, but for a noble gas's. The energy that is simply called the well's is that of the lowest before the path's first hump, or where the faces are alike, of any deeper one after its last, whose mirror image would come first. One within the opening is any between the first and last humps, and can lie outside the sheet. The contacts are the shortest, and the tightest for the atoms' covalent radii, and needn't be whole shells. An element's widening is the mean move, away from the gas and within the sheet's plane, of its atom that is nearest to the gas and any up to 0.3 Å further.", "empty_sheet": {"cell": "B36N36", "lattice_constant_A": 2.498, "faces_are_alike": true, "widest_straight_channel_radius_to_the_nuclei_A": 1.44, "buckling_A": 0.01, "cell_moment_muB": 0, "gap_between_the_cells_levels_at_Γ_eV": {"r²SCAN+rVV10": 5.18, "HSE06+D3(BJ)": 5.65}}, "free_gas": {"moment_muB": 0}, "energies": {"top_over_the_free_gas_eV": {"r²SCAN+rVV10": 13.51, "HSE06+D3(BJ)": 13.92, "rev-vdW-DF2": 12.93, "RPBE+D3(0)": 12.7}, "well_over_the_free_gas_eV": {"r²SCAN+rVV10": -0.096, "HSE06+D3(BJ)": -0.093, "rev-vdW-DF2": -0.09, "RPBE+D3(0)": -0.081}, "top_over_the_well_eV": {"r²SCAN+rVV10": 13.61, "HSE06+D3(BJ)": 14.01, "rev-vdW-DF2": 13.02, "RPBE+D3(0)": 12.78}}, "agreement": {"top_over_the_free_gas": "The 4 functionals span 1.22 eV (9% of r²SCAN+rVV10's value), and agree on the sign.", "well_over_the_free_gas": "The 4 functionals span 0.015 eV (16% of r²SCAN+rVV10's value), and agree on the sign."}, "the_gas's_vibrations_per_cm": {"about": "Harmonic, with the sheet held still, and negative where imaginary. Those under about 100 are within the noise.", "at_the_top": [260, 389], "along_the_path": -105}, "what_zero_point_energy_would_add_to_the_top_eV": 0.04, "rates": {"about": "Passages a second through one opening, from the gas at 1 bar, by harmonic transition-state theory with no tunnelling: the prefactor times exp(−top/kT). The prefactor has the ideal gas's free energy, and its vibrations and zero-point energy, free and at the top, with the sheet held still and soft or imaginary modes taken as at least 50 cm⁻¹. It counts one saddle, however many alike there are, and assumes that the opening is empty, so it's rough, by a factor of ten or more. A method whose rate would exceed that at which the gas arrives at the channel is left out.", "at_25_C": {"the_gas's_entropy_J_per_mol_K": 155, "log10_of_arrivals_per_s": 8.2, "log10_of_the_prefactor_per_s": 5.3, "log10_of_the_rate_per_s": {"r²SCAN+rVV10": -223.0, "HSE06+D3(BJ)": -230.0, "rev-vdW-DF2": -213.2, "RPBE+D3(0)": -209.3}, "spread_in_decades": 20.6}, "at_400_C": {"the_gas's_entropy_J_per_mol_K": 172, "log10_of_arrivals_per_s": 8.0, "log10_of_the_prefactor_per_s": 5.6, "log10_of_the_rate_per_s": {"r²SCAN+rVV10": -95.6, "HSE06+D3(BJ)": -98.6, "rev-vdW-DF2": -91.2, "RPBE+D3(0)": -89.5}, "spread_in_decades": 9.1}}, "well_before_the_top": {"height_A": 3.3, "closest_contacts_A": ["Ar to B 3.56", "Ar to B 3.60", "Ar to B 3.67", "Ar to N 3.55", "Ar to N 3.62", "Ar to N 3.66"], "bader_charge_e": 0.0, "largest_move_of_a_sheet_atom_A": 0.02, "cell_moment_muB": 0, "gap_between_the_cells_levels_at_Γ_eV": {"r²SCAN+rVV10": 5.17, "HSE06+D3(BJ)": 5.63}}, "top_of_the_path": {"closest_contacts_A": ["Ar to B 1.87"], "bader_charge_e": -0.03, "widening_A": {"B": 0.31}, "largest_move_of_a_sheet_atom_A": 2.8, "sheet_bonds_opened": ["B–N from 1.44 to 3.98 Å", "B–N from 1.44 to 4.14 Å"], "cell_moment_muB": 0, "gap_between_the_cells_levels_at_Γ_eV": {"r²SCAN+rVV10": 2.79, "HSE06+D3(BJ)": 3.68}, "energy_of_deforming_the_sheet_alone_eV": 11.86}, "path": {"about": "In r²SCAN+rVV10 on the quicker settings, with the smearing's entropy. Here energies count from the first image, in which the gas is already near the sheet, at about -0.07 eV from the free gas. The images include the saddles that were climbed. The others are only roughly relaxed, on springs, and can lie a few per cent over those. Of two humps that mirror each other only one was climbed.", "images_eV": [0.0, 0.05, 0.73, 3.84, 8.77, 10.44, 11.55, 12.55, 13.27, 13.53, 13.24, 12.39, 11.19, 9.91, 7.61, 2.85, 0.91, 0.21, 0.0], "saddles": [{"eV": 13.53}]}, "structures": {"about": "Cartesian positions in Å, from r²SCAN+rVV10, of the guest and then of 24 of the sheet's atoms about its way.", "cell": [[14.99, 0.0, 0.0], [-7.495, 12.982, 0.0], [0.0, 0.0, 14.0]], "empty": ["B 0.00 1.44 0.00", "N 1.25 0.72 0.00", "B -1.25 3.61 0.00", "N 0.00 2.88 0.00", "B 2.50 -2.88 0.00", "B 1.25 -0.72 0.00", "N 2.50 -1.44 0.00", "B 2.50 1.44 0.00", "N 3.75 0.72 0.00", "B 1.25 3.61 0.00", "N 2.50 2.88 0.00", "B 3.75 -0.72 0.00", "N -3.75 0.72 0.00", "B -2.50 -2.88 0.00", "N -1.25 -3.61 0.00", "B -3.75 -0.72 0.00", "N -2.50 -1.44 0.00", "B -2.50 1.44 0.00", "N -1.25 0.72 0.00", "N -2.50 2.88 0.00", "B 0.00 -2.88 0.00", "N 1.25 -3.61 0.00", "B -1.25 -0.72 0.00", "N 0.00 -1.44 0.00"], "well_before_the_top": ["Ar 1.18 -2.32 3.29", "B 0.00 1.44 -0.01", "N 1.25 0.72 -0.01", "B -1.25 3.61 0.00", "N 0.00 2.88 -0.01", "B 2.50 -2.88 -0.01", "B 1.25 -0.72 -0.02", "N 2.50 -1.44 -0.01", "B 2.50 1.44 -0.01", "N 3.75 0.72 0.00", "B 1.25 3.61 0.00", "N 2.50 2.88 0.00", "B 3.75 -0.72 0.00", "N -3.75 0.72 0.00", "B -2.50 -2.88 0.00", "N -1.25 -3.61 -0.01", "B -3.75 -0.72 0.00", "N -2.50 -1.44 -0.01", "B -2.50 1.44 -0.01", "N -1.25 0.72 -0.01", "N -2.50 2.88 0.00", "B 0.00 -2.88 -0.02", "N 1.25 -3.61 -0.02", "B -1.25 -0.72 -0.01", "N 0.00 -1.44 -0.02"], "top_of_the_path": ["Ar -0.75 0.44 0.62", "B -0.80 2.44 2.13", "N 1.34 0.70 -0.73", "B -1.31 3.72 0.52", "N -0.08 3.13 1.18", "B 2.55 -2.93 -0.63", "B 1.37 -0.68 -0.79", "N 2.56 -1.50 -0.62", "B 2.45 1.36 -0.20", "N 3.76 0.67 -0.12", "B 1.25 3.59 0.59", "N 2.43 2.81 0.29", "B 3.79 -0.76 -0.34", "N -3.69 0.73 0.78", "B -2.48 -2.95 -0.26", "N -1.24 -3.66 -0.52", "B -3.66 -0.68 0.36", "N -2.45 -1.47 -0.09", "B -2.71 1.75 1.33", "N -1.87 1.78 2.51", "N -2.54 2.97 0.50", "B 0.04 -2.99 -0.74", "N 1.29 -3.68 -0.71", "B -1.14 -1.09 -0.39", "N 0.06 -1.54 -0.87"]}, "run_times": ["r²SCAN+rVV10 relaxations of the perfect sheet's unit in VASP, at eight lattice constants (2 atoms): 412 s on 8 vCPUs (AMD EPYC).", "r²SCAN+rVV10 relaxation in VASP, with any trials of other spin states, 4 runs (72 to 73 atoms): 275 to 1,395 s each on 16 vCPUs (AMD EPYC).", "a search for resting places and paths, by the learned potential PET-MAD-S 1.6 (73 atoms): 1,264 s on 8 vCPUs (AMD EPYC).", "r²SCAN+rVV10 relaxation of one image across its path, in VASP, 19 runs (73 atoms): 187 to 1,067 s each on 16 vCPUs (AMD EPYC, Intel Xeon).", "r²SCAN+rVV10 search for a saddle in VASP, with the guest's vibrations and any trials of other spin states there (73 atoms): 1,101 s on 16 vCPUs (AMD EPYC).", "single points in VASP, with any trials of other spin states, by r²SCAN+rVV10, rev-vdW-DF2, RPBE+D3(0), 3 runs (72 to 73 atoms): 446 to 526 s each on 16 vCPUs (AMD EPYC).", "single points in VASP, with any trials of other spin states, by r²SCAN+rVV10, HSE06+D3(BJ), 3 runs (72 to 73 atoms): 298 to 751 s each on 32 vCPUs (AMD EPYC, Intel Xeon).", "single points in VASP, with any trials of other spin states, by r²SCAN+rVV10 (72 atoms): 300 s on 16 vCPUs (AMD EPYC).", "single points in VASP, with any trials of other spin states, by r²SCAN+rVV10, rev-vdW-DF2, RPBE+D3(0) (1 atoms): 133 s on 8 vCPUs (Intel Xeon).", "single points in VASP, with any trials of other spin states, by r²SCAN+rVV10, HSE06+D3(BJ) (1 atoms): 125 s on 8 vCPUs (AMD EPYC).", "single points in VASP, with any trials of other spin states, by r²SCAN+rVV10 (1 atoms): 88 s on 8 vCPUs (AMD EPYC)."]}